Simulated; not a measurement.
{"formula": "Bi2Fe2Al2O9", "space_group": "Pbam", "property": "band gap and magnetic moments under pressure", "method": {"name": "r²SCAN+U (U = 2.5 eV on Fe), from cells of slightly less and more volume with the shape and atoms relaxed, at 0 K", "program": "dft", "known_error": "In our tests of r²SCAN on nine mostly stiff crystals without moments, the gap's dE/d ln V was on average 1.0 eV from the measured one and its dE/dP 7 meV per GPa, though a soft crystal's error per GPa can be many times that, and those tests say nothing of a magnet's slopes."}, "notes": ["The slopes leave out spin–orbit coupling, which can change them.", "The remaining notes are on the crystal's structure and ground state.", "In our tests on oxides, the gap in r²SCAN with a U missed measured ones by 0.5 eV on average, and was about as often too wide as too narrow.", "With spin–orbit coupling a gap in r²SCAN+U is usually too narrow, so it needn't be nearer the real one than the gap without.", "r²SCAN+U can choose the wrong magnetic order, or give one to a crystal that really has none."], "caution": "Some of these results are doubtful; see the notes after them.", "structure": {"cell": {"a": 7.912, "b": 8.279, "c": 5.814}, "sites": [["Bi", "4g", 0.1703, 0.335, 0], ["Fe", "4h", 0.1521, 0.6663, 0.5], ["Al", "4e", 0, 0, 0.2565], ["O", "2d", 0, 0.5, 0.5], ["O", "4g", 0.1397, 0.0748, 0], ["O", "4h", 0.1255, 0.0908, 0.5], ["O", "8i", 0.1318, 0.8054, 0.2416]], "relaxed_in": "r²SCAN+U (U = 2.5 eV on Fe)", "starting_structure": "a calculated one from the Alexandria database"}, "values": {"gap_slope_with_pressure_meV_per_GPa": null, "gap_slope_with_log_volume_eV": null, "least_direct_gap_slope_with_log_volume_eV": null, "log_moment_slope_with_log_volume": 0.04, "hydrostatic_bulk_modulus_GPa": 107}, "ground_state": {"method": "r²SCAN+U", "program": "dft", "energy_above_hull_meV_per_atom": 17, "band_gap_eV": 3.28, "band_gap_with_spin_orbit_eV": 3.1, "magnetic_order": "antiferromagnetic"}, "notes_on_the_results": {"notes": ["With 2% less and more volume (steps of 0.02 in ln V), and the shape and atoms relaxed, in the same magnetic order, the pressure changes by +2.23 and −2.05 GPa, which is a bulk modulus of 107 GPa. Each 1% of volume changes a by 0.45%, b by 0.28% and c by 0.27%.", "The r²SCAN+U gap changes by −16 meV when squeezed and by +3 meV when stretched. Those make no single slope. The squeezed side alone gives a dE/d ln V of 0.79 eV and the stretched side 0.17, and neither counts as a result.", "The least direct gap changes by −16 meV when squeezed and by +4 meV when stretched. Those make no single slope. The squeezed side alone gives a dE/d ln V of 0.81 eV and the stretched side 0.18, and neither counts as a result.", "The integral of the spin density's size, which is 0.63 μB per atom, changes by −0.09% when squeezed and by +0.07% when stretched, so d ln m/d ln V is 0.04.", "The remaining notes are on the crystal's structure and ground state.", "The ground state's band edges weren't searched for again with spin–orbit coupling, so its gap with that may be too wide."]}, "run_times": {"this_property": ["r²SCAN+U relaxation in a fixed cell, 6 runs (60 atoms, 72 k-points, spin-polarised): from 50 s (3 steps) to 4.1 min (5 steps) on 16 vCPUs, summing to 13 min.", "r²SCAN+U single point with band energies, 3 runs (60 atoms, 72 k-points, bands at 20 k-points, spin-polarised): 33 to 93 s each on 16 vCPUs, summing to 3.2 min.", "Together these used 4.3 vCPU-hours."]}}